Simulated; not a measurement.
{"formula": "Au4GeBi", "space_group": "F-43m", "property": "plasma frequency and Fermi velocity", "method": {"name": "r²SCAN", "program": "The DFT code and BoltzTraP2 26.3.1", "known_error": "In our tests on 28 metals, its plasma frequencies missed the measured ones by 13% in the median and were mostly too high, most of all in the magnets Fe and FeSn, at 1.7 and 2.6 times the measured."}, "notes": ["BoltzTraP2 interpolated the bands from 72 irreducible k-points. The sums over the Fermi surface are at 300 K, without spin–orbit coupling. The plasma frequency is Drude's, unscreened. All electrons are taken to have one mean free path λ, which isn't calculated. Correlations that make electrons heavier are left out."], "values": {"plasma_frequency_eV": 4.4, "rms_fermi_velocity_1e5_m_per_s": 6.4, "resistivity_times_mean_free_path_1e-16_ohm_m2": 16.8}, "structure": {"cell": {"a": 7.905}, "sites": [["Au", "16e", 0.6252, 0.6252, 0.6252], ["Ge", "4a", 0, 0, 0], ["Bi", "4c", 0.25, 0.25, 0.25]], "relaxed_in": "r²SCAN", "starting_structure": "a calculated one from the Alexandria database"}, "ground_state": {"method": "r²SCAN", "program": "dft", "energy_above_hull_meV_per_atom": 171, "magnetic_order": "none"}, "notes_on_the_results": {"notes": ["On their own k-mesh, these sums have 0.37 states per eV and atom at the Fermi level."]}, "run_times": {"this_property": ["r²SCAN single point with band energies, 2 runs (6 atoms, 7×7×7 k-mesh): 27 s (bands at 35 k-points) and 38 s (bands at 72 k-points) on 4 vCPUs (Intel Xeon).", "r²SCAN single point with band energies (6 atoms, 7×7×7 k-mesh, bands at 320 k-points): 24 s on 16 vCPUs (Intel Xeon).", "BoltzTraP2, band interpolation and Boltzmann transport, 2 runs (6 atoms, 4 bands): 5 s (35 irreducible k-points) and 6 s (72 irreducible k-points) on 4 vCPUs (AMD EPYC).", "Together these used 11 vCPU-minutes."]}}